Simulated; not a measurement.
{"formula": "Rb3Tl3HgF8", "space_group": "R-3m", "property": "electric field gradients and quadrupole couplings", "method": {"name": "r²SCAN", "program": "dft", "known_error": "These runs use's own PAW data, which differ from the ground state's."}, "notes": ["The gradients are for atoms at rest. Vzz is the tensor's principal value of largest size. A coupling is the size of eQVzz/h, for the isotope's tabulated quadrupole moment Q (Stone, IAEA, INDC(NDS)-0833, 2021). A site's number counts its element's sites in the structure's order.", "Spin–orbit coupling is left out, which can move the gradients at and beside Tl and Hg. In our tests it moved some heavy elements' by next to nothing, and Bi's in Bi₂Se₃ by over half.", "We haven't compared a gradient at Tl and Hg with measurement, so the known error doesn't cover it.", "The remaining notes are on the crystal's structure and ground state.", "Without spin–orbit coupling, the gap in r²SCAN of a halide of Tl or Pb is typically about 10% too narrow."], "structure": {"cell": {"a": 7.855, "c": 19.058}, "sites": [["Rb", "9d", 0.5, 0, 0.5], ["Tl", "9e", 0.5, 0, 0], ["Hg", "3b", 0, 0, 0.5], ["F", "6c", 0, 0, 0.2499], ["F", "18h", 0.1399, 0.8601, 0.571]], "relaxed_in": "r²SCAN", "starting_structure": "a calculated one from the Alexandria database"}, "values": {"sites": {"Rb": {"Vzz_1e21_V_per_m2": 4.51, "asymmetry": 0.59, "isotope": "87Rb", "quadrupole_coupling_size_MHz": 14.6, "highest_NQR_line_MHz": 7.69}, "Tl": {"Vzz_1e21_V_per_m2": 7.58, "asymmetry": 0.63}, "Hg": {"Vzz_1e21_V_per_m2": -1.22, "asymmetry": 0.0, "Vzz_axis": "along c", "isotope": "201Hg", "quadrupole_coupling_size_MHz": 11.4, "highest_NQR_line_MHz": 5.69}, "F1": {"Vzz_1e21_V_per_m2": -0.101, "asymmetry": 0.0}, "F2": {"Vzz_1e21_V_per_m2": 5.75, "asymmetry": 0.04}}}, "ground_state": {"method": "r²SCAN", "program": "dft", "energy_above_hull_meV_per_atom": 59, "magnetic_order": "none"}, "run_times": {"this_property": ["r²SCAN single point with electric field gradients (15 atoms, 5×5×5 k-mesh): 29 s on 4 vCPUs (Intel Xeon)."]}}